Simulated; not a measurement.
{"formula": "GaAlSe3", "space_group": "Cc", "property": "band gap under pressure", "method": {"name": "r²SCAN+rVV10, from cells of slightly less and more volume with the shape and atoms relaxed, at 0 K", "program": "dft", "known_error": "In our tests of r²SCAN on nine mostly stiff crystals without moments, the gap's dE/d ln V was on average 1.0 eV from the measured one and its dE/dP 7 meV per GPa, though a soft crystal's error per GPa can be many times that."}, "notes": ["The remaining notes are on the crystal's structure and ground state.", "The gap in r²SCAN+rVV10 is typically 20 to 30% too narrow, by our tests."], "caution": "Some of these results are doubtful; see the notes after them.", "values": {"gap_slope_with_pressure_meV_per_GPa": 21.2, "gap_slope_with_log_volume_eV": -0.81, "least_direct_gap_slope_with_log_volume_eV": -2.18, "hydrostatic_bulk_modulus_GPa": 38.1}, "structure": {"cell": {"a": 6.671, "b": 11.716, "c": 6.65, "beta": 108.49}, "sites": [["Ga", "4a", 0, 0.2474, 0], ["Al", "4a", 0.0306, 0.4149, 0.5039], ["Se", "4a", 0.3705, 0.0779, 0.6206], ["Se", "4a", 0.3886, 0.2572, 0.1124], ["Se", "4a", 0.3965, 0.4163, 0.6419]], "relaxed_in": "r²SCAN+rVV10", "starting_structure": "a calculated one, made by putting other elements into a structure from the Materials Project or the Crystallography Open Database and relaxing it with the learned potential PET-OMat"}, "ground_state": {"method": "r²SCAN+rVV10", "program": "dft", "energy_above_hull_meV_per_atom": 5, "band_gap_eV": 1.99, "magnetic_order": "none"}, "notes_on_the_results": {"notes": ["With 2% less and more volume (steps of 0.02 in ln V), and the shape and atoms relaxed, the pressure changes by +0.81 and −0.72 GPa, which is a bulk modulus of 38.1 GPa. Each 1% of volume changes a by 0.31%, b by 0.43% and c by 0.25%, and the angles too.", "The r²SCAN+rVV10 gap changes by +15 meV when squeezed and by −17 meV when stretched, so dE/d ln V is −0.81 eV and dE/dP is 21.2 meV per GPa.", "The least direct gap changes by +45 meV when squeezed and by −43 meV when stretched, so its dE/d ln V is −2.18 eV and its dE/dP is 57.2 meV per GPa.", "A slope of under 1 eV in the volume is within the method's error, so even its sign is unsure."]}, "run_times": {"this_property": ["r²SCAN+rVV10 relaxation in a fixed cell, 7 runs (10 atoms, 180 k-points): from 16 s (1 step) to 78 s (4 steps) on 16 vCPUs (AMD EPYC), summing to 4.2 min.", "r²SCAN+rVV10 single point with band energies (10 atoms, 36 k-points, bands at 60 k-points): 11 s on 16 vCPUs (AMD EPYC).", "r²SCAN+rVV10 single point with band energies, 2 runs (10 atoms, 36 k-points): 28 s (bands at 46 k-points) and 29 s (bands at 45 k-points) on 4 vCPUs (AMD EPYC).", "Together these used 74 vCPU-minutes."]}}